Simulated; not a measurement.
{"material": "PtBi on Si(111)", "family": "metallic compounds on silicon and germanium", "design": {"semiconductor": "Si", "face": "(111)", "contact": "PtBi"}, "name": "PtBi on Si(111)", "semiconductor": "Si", "semiconductor_face": "(111)", "contact": "PtBi", "contact_structure": "relaxed from COD 9008911", "contact_space_group": "P6_3/mmc", "spin": "none, so any magnetic order is left out", "terminating_element": null, "segregated_element": null, "method": "Periodic cells of alternating semiconductor and contact, each with two interfaces and its own orientation of the contact, which takes the strain. The learned potential PET-MAD chose each cell's endings and arrangement. Our DFT code then relaxed all but the semiconductor's middle in r²SCAN (PAW, 480 eV). A barrier joins r²SCAN's Fermi level to the bulk's HSE06 band edges through the electrostatic potential in that middle, with spin–orbit coupling in the valence edge. It and the interface energy are means of the cell's two interfaces. The interface energy is against the bulk semiconductor and the strained contact, whose strain energy is the learned potential's, at the chemical potentials given, which are in the middle of any range that is left free, and against the pure element for any added atoms. That with no reservoir has each cell at the potentials that favour it least, of those that the two crystals allow. A relaxation has settled once its forces are under 0.12 eV/Å and the next step promises under 0.03 eV, or once they are under 0.35 eV/Å and two steps have gained under 0.03 eV.", "check_against_measurements": {"summary": "This method failed its comparison with measurements on such contacts. Against published barriers of 12 compound contacts on Si and Ge, half of them sputtered nitrides and most with one reading, it was 0.30 eV off (root mean square). The difference between two contacts was 0.36 eV off, which is worse than the 0.26 eV of predicting none, and had the right sign in only 7 of 18 pairs that differ by 0.2 eV or more. Three of the nitrides, including the worst miss, had an amorphous layer at the interface, which the calculation lacks, but it fails without them too. SiGe and interface energies are unchecked. So these values are this method's, and aren't known to be a real contact's.", "properties": {}}, "notes": ["every interface is clean and at 0 K; the search lets the outer 3 to 4 Å of each crystal mix, which for a reactive metal can take up most or all of the contact, as that may be only 11 Å thick", "the search is short and can miss the lowest arrangement, and the barriers have no image lowering or band bending", "the k-mesh is shifted to leave out the zone's centre, so states at a band's very edge aren't sampled; a negative barrier means that the Fermi level lies in the band, and its size is rough", "VASP supplied the band edges' small steps from the k-mesh to the true extrema, and the spin–orbit shift"], "caution": "Some of these results are doubtful; see the notes after them.", "electron_barrier_eV": 0.61, "hole_barrier_eV": 0.5, "hse06_band_gap_eV": 1.12, "interface_energy_J_per_m2": -0.16, "interface_energy_with_no_reservoir_J_per_m2": 0.1, "values_are": "means over the cells", "cells_without_a_result": 0, "barrier_standard_error_eV": 0.14, "barrier_standard_error_is": "from the 0.14 eV by which such a contact's cells usually scatter", "chemical_potentials_against_the_elements_eV": {"Si": 0.0, "Pt": -0.28, "Bi": -0.28}, "cells": [{"contact_face": "(0001)", "contact_strains_percent": [1.5, 1.5], "area_angstrom2": 51.3, "formula": "Bi18Pt24Si64", "electron_barrier_eV": 0.61, "hole_barrier_eV": 0.5, "interface_energy_J_per_m2": -0.16, "k_mesh": [4, 4, 1], "largest_force_eV_per_angstrom": 0.106, "relaxation_settled": true, "thickest_mixed_layer_angstrom": 1.8, "contact_atoms": 42, "contact_atoms_over_3.6_angstrom_from_the_semiconductors": 26, "structure_from_the_learned_potential": {"lattice_angstrom": [[7.693, 0.0, 0.0], [-3.846, 6.662, 0.0], [-1.054, 2.58, 43.714]], "species": ["Pt", "Pt", "Pt", "Bi", "Bi", "Bi", "Si", "Pt", "Pt", "Si", "Si", "Si", "Pt", "Pt", "Si", "Si", "Si", "Si", "Si", "Si", "Si", "Si", "Si", "Si", "Si", "Si", "Si", "Si", "Si", "Si", "Si", "Si", "Si", "Si", "Si", "Si", "Si", "Si", "Si", "Si", "Si", "Si", "Si", "Si", "Si", "Si", "Si", "Si", "Si", "Si", "Si", "Si", "Si", "Si", "Si", "Si", "Si", "Si", "Si", "Si", "Si", "Si", "Si", "Si", "Si", "Si", "Si", "Si", "Si", "Si", "Si", "Si", "Si", "Si", "Pt", "Pt", "Pt", "Pt", "Pt", "Pt", "Bi", "Bi", "Bi", "Pt", "Pt", "Bi", "Bi", "Bi", "Pt", "Pt", "Pt", "Bi", "Bi", "Bi", "Pt", "Pt", "Pt", "Bi", "Bi", "Bi", "Pt", "Pt", "Pt", "Bi", "Bi", "Bi"], "cartesian_positions_angstrom": [[0.278, 1.777, -14.602], [4.244, 3.918, -14.551], [0.313, 6.102, -14.428], [-2.348, 6.283, -13.381], [1.686, 3.895, -13.366], [5.668, 1.984, -12.993], [0.358, 6.451, -12.101], [4.174, 4.359, -11.614], [0.26, 2.106, -11.232], [-3.592, 6.494, -10.535], [2.459, 3.089, -10.509], [-1.506, 3.633, -10.537], [2.653, 0.637, -10.559], [0.603, 4.858, -10.404], [-0.027, 6.662, -8.489], [5.795, 3.309, -8.225], [1.943, 3.39, -8.21], [3.834, 6.634, -8.207], [1.919, 1.115, -7.493], [-0.017, 4.494, -7.471], [5.721, 1.071, -7.505], [3.885, 4.434, -7.425], [1.923, 1.11, -5.104], [0.0, 4.442, -5.104], [5.77, 1.11, -5.104], [3.846, 4.442, -5.104], [3.846, 2.221, -4.318], [1.923, 5.552, -4.318], [0.0, 2.221, -4.318], [-1.923, 5.552, -4.318], [3.846, 2.221, -1.963], [1.923, 5.552, -1.963], [0.0, 2.221, -1.963], [-1.923, 5.552, -1.963], [-1.923, 3.331, -1.178], [-3.846, 6.662, -1.178], [1.923, 3.331, -1.178], [0.0, 6.662, -1.178], [-1.923, 3.331, 1.178], [-3.846, 6.662, 1.178], [1.923, 3.331, 1.178], [0.0, 6.662, 1.178], [0.0, 4.442, 1.963], [1.923, 1.11, 1.963], [3.846, 4.442, 1.963], [5.77, 1.11, 1.963], [0.0, 4.442, 4.318], [1.923, 1.11, 4.318], [3.846, 4.442, 4.318], [5.77, 1.11, 4.318], [1.923, 5.552, 5.104], [3.846, 2.221, 5.104], [-1.923, 5.552, 5.104], [0.0, 2.221, 5.104], [3.827, 2.215, 7.445], [0.008, 2.218, 7.454], [-1.929, 5.548, 7.469], [1.918, 5.555, 7.476], [5.759, 3.303, 8.206], [3.837, 0.012, 8.262], [-0.001, 0.009, 8.265], [1.923, 3.328, 8.273], [5.75, 3.261, 10.542], [3.822, 0.042, 10.624], [0.007, 0.035, 10.627], [1.928, 3.317, 10.646], [-0.057, 4.443, 11.258], [3.893, 4.455, 11.334], [5.765, 1.085, 11.491], [1.91, 1.114, 11.524], [-0.236, 4.428, 13.556], [4.09, 4.495, 13.655], [5.778, 0.976, 13.9], [1.895, 1.21, 13.931], [1.898, 4.424, 14.509], [-0.016, 6.449, 14.692], [-0.039, 2.417, 14.725], [3.836, 2.425, 14.745], [3.788, 6.432, 14.924], [-1.887, 4.434, 15.24], [5.74, 2.017, 16.885], [1.932, 0.026, 16.978], [1.887, 4.196, 17.19], [-0.802, 4.323, 18.089], [3.154, 6.496, 18.177], [0.557, 2.081, 19.603], [4.405, 4.275, 19.552], [0.557, 6.514, 19.591], [3.117, 2.073, 20.845], [-0.704, 4.296, 20.902], [3.127, 6.491, 20.953], [-1.99, 6.522, 22.25], [5.668, 2.068, 22.253], [1.856, 4.269, 22.276], [3.126, 2.06, 23.676], [-0.719, 4.283, 23.634], [3.124, 6.513, 23.678], [0.57, 2.071, 25.017], [4.408, 4.283, 25.024], [0.566, 6.518, 25.017], [3.132, 2.074, 26.455], [-0.688, 4.289, 26.352], [3.107, 6.523, 26.406], [-2.01, 6.51, 27.724], [5.661, 2.096, 27.779], [1.88, 4.289, 27.787]]}, "structure_relaxed_in_r2scan": {"lattice_angstrom": [[7.693, 0.0, 0.0], [-3.846, 6.662, 0.0], [-1.052, 2.594, 43.681]], "species": ["Pt", "Pt", "Pt", "Bi", "Bi", "Bi", "Si", "Pt", "Pt", "Si", "Si", "Si", "Pt", "Pt", "Si", "Si", "Si", "Si", "Si", "Si", "Si", "Si", "Si", "Si", "Si", "Si", "Si", "Si", "Si", "Si", "Si", "Si", "Si", "Si", "Si", "Si", "Si", "Si", "Si", "Si", "Si", "Si", "Si", "Si", "Si", "Si", "Si", "Si", "Si", "Si", "Si", "Si", "Si", "Si", "Si", "Si", "Si", "Si", "Si", "Si", "Si", "Si", "Si", "Si", "Si", "Si", "Si", "Si", "Si", "Si", "Si", "Si", "Si", "Si", "Pt", "Pt", "Pt", "Pt", "Pt", "Pt", "Bi", "Bi", "Bi", "Pt", "Pt", "Bi", "Bi", "Bi", "Pt", "Pt", "Pt", "Bi", "Bi", "Bi", "Pt", "Pt", "Pt", "Bi", "Bi", "Bi", "Pt", "Pt", "Pt", "Bi", "Bi", "Bi"], "cartesian_positions_angstrom": [[0.252, 1.791, -14.643], [4.217, 3.919, -14.591], [0.275, 6.032, -14.449], [-2.409, 6.238, -13.47], [1.676, 3.823, -13.404], [5.635, 2.026, -12.974], [0.321, 6.49, -12.176], [4.188, 4.441, -11.557], [0.277, 2.226, -11.268], [-3.496, 6.598, -10.54], [2.367, 3.267, -10.507], [-1.514, 3.671, -10.519], [2.698, 0.771, -10.567], [0.464, 5.044, -10.368], [-0.051, 6.626, -8.441], [5.796, 3.281, -8.226], [1.97, 3.33, -8.177], [3.825, 6.635, -8.215], [1.92, 1.076, -7.467], [-0.004, 4.447, -7.471], [5.706, 1.049, -7.512], [3.89, 4.428, -7.433], [1.923, 1.11, -5.104], [0.0, 4.442, -5.104], [5.77, 1.11, -5.104], [3.846, 4.442, -5.104], [3.846, 2.221, -4.318], [1.923, 5.552, -4.318], [0.0, 2.221, -4.318], [-1.923, 5.552, -4.318], [3.846, 2.221, -1.963], [1.923, 5.552, -1.963], [0.0, 2.221, -1.963], [-1.923, 5.552, -1.963], [-1.923, 3.331, -1.178], [-3.846, 6.662, -1.178], [1.923, 3.331, -1.178], [0.0, 6.662, -1.178], [-1.923, 3.331, 1.178], [-3.846, 6.662, 1.178], [1.923, 3.331, 1.178], [0.0, 6.662, 1.178], [0.0, 4.442, 1.963], [1.923, 1.11, 1.963], [3.846, 4.442, 1.963], [5.77, 1.11, 1.963], [0.0, 4.442, 4.318], [1.923, 1.11, 4.318], [3.846, 4.442, 4.318], [5.77, 1.11, 4.318], [1.923, 5.552, 5.104], [3.846, 2.221, 5.104], [-1.923, 5.552, 5.104], [0.0, 2.221, 5.104], [3.839, 2.215, 7.448], [0.022, 2.222, 7.455], [-1.921, 5.548, 7.474], [1.927, 5.558, 7.483], [5.771, 3.303, 8.211], [3.842, 0.014, 8.264], [0.006, 0.016, 8.263], [1.937, 3.33, 8.279], [5.774, 3.254, 10.554], [3.828, 0.044, 10.628], [0.018, 0.047, 10.627], [1.953, 3.315, 10.659], [-0.032, 4.447, 11.239], [3.915, 4.466, 11.304], [5.769, 1.077, 11.495], [1.92, 1.114, 11.53], [-0.22, 4.409, 13.54], [4.096, 4.52, 13.629], [5.757, 0.934, 13.898], [1.908, 1.235, 13.948], [1.905, 4.383, 14.52], [-0.07, 6.436, 14.656], [-0.046, 2.381, 14.661], [3.901, 2.418, 14.64], [3.73, 6.397, 14.95], [-1.876, 4.415, 15.207], [5.727, 2.024, 16.874], [1.917, -0.016, 16.968], [1.786, 4.253, 17.22], [-0.864, 4.312, 18.097], [3.152, 6.489, 18.101], [0.548, 2.113, 19.59], [4.4, 4.296, 19.609], [0.549, 6.571, 19.584], [3.083, 2.084, 20.84], [-0.701, 4.327, 20.888], [3.095, 6.529, 20.878], [-2.034, 6.509, 22.215], [5.64, 2.063, 22.246], [1.825, 4.273, 22.253], [3.115, 2.056, 23.625], [-0.728, 4.261, 23.611], [3.104, 6.529, 23.609], [0.549, 2.089, 24.978], [4.408, 4.327, 25.016], [0.566, 6.522, 24.982], [3.127, 2.068, 26.361], [-0.681, 4.279, 26.328], [3.058, 6.541, 26.352], [-2.035, 6.523, 27.65], [5.601, 2.08, 27.723], [1.892, 4.248, 27.745]]}}], "notes_on_the_results": {"notes": ["in its cell the two crystals have mixed, so the interface isn't abrupt: the barrier there is that of the mixed layer found, and not of the contact's own crystal and face, and the interface energy includes the heat of that reaction, as far as this thin cell and short search let it go", "the search could add or remove atoms at the chemical potentials given, as if from a reservoir, and the interface energy includes what that gained; had the two crystals been their only source, with pure elements left over, the same cells would give 0.10 J/m², or less if those elements reacted in turn"]}, "run_times": ["structure search with the learned potential PET-MAD (106 atoms): 332 s on 16 vCPUs (Intel Xeon).", "r²SCAN relaxation in our DFT code (106 atoms): 205 s on 16 vCPUs (Intel Xeon).", "r²SCAN single point in our DFT code (106 atoms): 380 s on 16 vCPUs (Intel Xeon)."]}